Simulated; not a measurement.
{"formula": "Cs2PbNb6Cl18", "space_group": "R-3", "property": "orbital make-up of the electronic states", "method": {"name": "r²SCAN+rVV10, with Löwdin's projections of the states", "program": "our DFT code", "known_error": "In our tests on 61 crystals, our DFT code and VASP agreed within 0.05 eV on a centre and 1 point on a share nine times in ten, but another choice of orbitals often changes a share by 10 to 60% of itself, and typically moves a centre by 0.1 eV, or by 0.3 for an early metal's d and 0.7 for a metal's p."}, "notes": ["Our DFT code projects the states on free atoms' orbitals, made orthogonal by Löwdin's method, and our own script averages over energy, so counts and shares are approximate.", "A shell's centre is the mean energy of the middle 80% of its filled states, over all its element's atoms, and its marks are the means around their 10% and 90% points. Its count includes its share of the bonds, so a formally empty shell has one too.", "Energies are from the valence-band top, and states are counted down to −17 eV. A shell may have gaps between its marks, so its centre is a mean and needn't be a level. Weight in a distant band can pull a mark far out, and the centre too.", "The shares of the highest filled and the lowest empty state are means over any states that are degenerate with them. Those within 0.3 eV can differ, since a flatter band nearby can outweigh that state.", "The rest of the states lies in shells that aren't named, such as most elements' outer s, or in no orbital, as between the atoms. Most metals' empty p shells aren't projected on, so their neighbours' counts and shares take in part of that weight.", "The empty d shell of Cs isn't projected on, so the other atoms' shares take in part of that weight.", "These states are calculated without spin–orbit coupling, which would split Cs 5p and Pb 6p."], "caution": "The crystal's structure or ground state is in some doubt; see the notes after the results.", "structure": {"cell": {"a": 9.451, "c": 26.162}, "sites": [["Cs", "6c", 0, 0, 0.2771], ["Pb", "3a", 0, 0, 0], ["Nb", "18f", 0.0347, 0.1934, 0.5454], ["Cl", "18f", 0.0303, 0.2625, 0.9364], ["Cl", "18f", 0.0405, 0.2286, 0.3924], ["Cl", "18f", 0.0629, 0.2526, 0.166]], "relaxed_in": "r²SCAN+rVV10", "starting_structure": "a measured one from the Crystallography Open Database"}, "values": {"filled_shells": {"Cs 5p": {"electrons_per_atom": 6.0, "centre_eV": -8.32, "lower_mark_eV": -8.4, "upper_mark_eV": -7.6}, "Pb 6s": {"electrons_per_atom": 2.0, "centre_eV": -7.38, "lower_mark_eV": -9.1, "upper_mark_eV": -1.9}, "Pb 6p": {"electrons_per_atom": 1.2, "centre_eV": null, "lower_mark_eV": null, "upper_mark_eV": -3.0}, "Nb 4d": {"electrons_per_atom": 3.8, "centre_eV": -3.1, "lower_mark_eV": -7.4, "upper_mark_eV": -0.8}, "Cl 3p": {"electrons_per_atom": 5.4, "centre_eV": -4.28, "lower_mark_eV": -6.0, "upper_mark_eV": -2.5}}, "shares_within_0.3_eV_of_the_valence_band_top_percent": {"Nb 4d": 62, "Cl 3p": 32, "the rest": 6}, "shares_within_0.3_eV_of_the_conduction_band_bottom_percent": {"Nb 4d": 82, "Cl 3p": 15, "the rest": 3}, "shares_of_the_highest_filled_state_percent": {"Nb 4d": 62, "Cl 3p": 33, "the rest": 5}, "shares_of_the_lowest_empty_state_percent": {"Nb 4d": 81, "Cl 3p": 14, "the rest": 6}}, "ground_state": {"method": "r²SCAN+rVV10", "program": "our DFT code", "energy_above_hull_meV_per_atom": 0, "magnetic_order": "none"}, "notes_on_the_results": {"notes": ["Part of Pb 6p lies far down, among the s bands, which pull its lower mark down to −15.6 eV, and can pull its centre too, which comes out at −5.99 eV, so neither is given as a value.", "The highest energy at which Cs 5p holds most of the states is −8.13 eV, and the next band begins 1.55 eV above that.", "The remaining notes are on the crystal's structure and ground state.", "Spin–orbit coupling narrows the gap in r²SCAN+rVV10 little, if at all. In our tests on such compounds of Pb, Bi or Po, that gap was typically 20 to 30% narrower than HSE06's, which may itself be too wide."]}, "run_times": {"this_property": ["Our DFT code, r²SCAN+rVV10 single point with density of states (27 atoms, 4×4×4 k-mesh, 7×7×7 k-mesh for the density of states): 66 s on 16 vCPUs (AMD EPYC)."]}}